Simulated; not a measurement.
{"material": "amorphous Ga₀.₉La₀.₁O₁.₅ on GaN", "family": "amorphous insulators on GaN and silicon carbide", "design": {"channel": "GaN", "host": "Ga", "guest": "La", "share": 0.1, "nitrogen": 0}, "what": "one periodic stack of amorphous Ga₀.₉La₀.₁O₁.₅ and GaN(0001), with two interfaces", "formula": "Ga165La5H18N120O84", "method": "Quenched from the melt with the learned potential PET-MAD, and partly relaxed in r²SCAN with the channel's inner planes held. The barriers use this stack's line-up, HSE06 edges for the channel, and dielectric-dependent PBE0 edges for the vibrating glass. The channel is two mirrored halves, whose backs are capped with hydrogen and face each other across a gap.", "check_against_measurements": {"summary": "Barriers for holes were compared with 18 photoemission values from three groups, mostly of simple oxides on GaN. A change of insulator within one group's values was 0.63 eV off, against 1.03 eV for predicting no change, but among the metal oxides alone it was hardly better than predicting no change. Barriers for electrons failed the same check (1.6 eV off, no better than no change), and oxynitrides, the interface's own dipole and the other properties are unchecked.", "properties": {"barrier for holes": {"bar": "missed, with an error in a change of 0.63 eV, where 0.5 was allowed and predicting no change gives 1.03", "least_change_taken_as_resolved": "0.65 eV"}}, "failed": {"barrier for electrons": "an error in a change of 1.63 eV, against a bar of 0.50 and 1.60 for predicting no change"}}, "known_limit": "Against 12 measured cases on GaN and SiC, ten of this method's conduction edges were within about 0.8 eV, as often high as low. MgO's was about 3 eV too low, and that of an oxide of Al and Ti 1.5 eV too high. So a change in the barrier for electrons between insulators was no better than predicting none.", "caveats": ["By our own rule, a cell is partly crystallised if its cations' strongest Bragg peak is over half a perfect crystal's. Glassy ones have 0.15 to 0.4 of it, and some lie between.", "The hybrid's gaps of these glasses can miss those of real films by about 2 eV either way. Silica's is 9.9 eV against a measured 8.9 (Afanas'ev and Stesmans, 2000), and MgO's barriers on GaN are 2.3 eV for holes and 0.1 for electrons, against a measured 1.2 and 2.8 (Supardan and colleagues, 2019)."], "against_photoemission": "This very pair wasn't compared. In the check's Ga₂O₃ on GaN, the insulator's conduction edge over the channel's valence edge is 0.38 eV below one group's measured value, and the barrier for holes is within 0.1 eV of one group's measured value. This design may miss by another amount.", "quench_ps": 14.1, "partly_crystallised": false, "strongest_bragg_peak_of_the_cations": 0.298, "barriers_ev": {"electrons": 0.673, "holes": 1.096}, "r2scan_gap_at_one_k_point_ev": 2.254, "largest_force_left_ev_angstrom": 0.075, "structure_from_learned_potential": {"lattice_angstrom": [[9.567, 5.524, 0.0], [-9.567, 5.524, 0.0], [0.0, 0.0, 47.751]], "sites_fractional": [["Ga", 0.0016, 0.5048, 0.5893], ["Ga", 0.1699, 0.8344, 0.5881], ["Ga", 0.0038, 0.007, 0.5894], ["Ga", 0.1675, 0.3376, 0.586], ["Ga", 0.336, 0.6706, 0.5865], ["Ga", 0.3293, 0.167, 0.5876], ["Ga", 0.499, 0.5022, 0.5858], ["Ga", 0.6676, 0.8346, 0.5856], ["Ga", 0.5005, 0.0006, 0.5866], ["Ga", 0.6708, 0.3378, 0.5862], ["Ga", 0.8344, 0.6683, 0.5871], ["Ga", 0.8317, 0.1669, 0.5887], ["N", 0.1679, 0.6675, 0.574], ["N", 0.3345, 0.0028, 0.574], ["N", 0.1655, 0.1693, 0.5736], ["N", 0.3334, 0.5036, 0.5729], ["N", 0.5016, 0.8356, 0.5733], ["N", 0.499, 0.3333, 0.5747], ["N", 0.668, 0.6682, 0.5732], ["N", 0.8365, 0.0027, 0.5745], ["N", 0.6671, 0.1672, 0.5738], ["N", 0.8379, 0.5047, 0.5734], ["N", 0.0033, 0.8391, 0.5758], ["N", 0.9972, 0.3353, 0.5754], ["Ga", 0.1663, 0.6664, 0.5334], ["Ga", 0.3333, 0.0002, 0.5333], ["Ga", 0.1662, 0.1664, 0.5331], ["Ga", 0.3333, 0.5006, 0.5326], ["Ga", 0.5, 0.8335, 0.5327], ["Ga", 0.4996, 0.3328, 0.5334], ["Ga", 0.6672, 0.6668, 0.5328], ["Ga", 0.8346, 0.001, 0.5335], ["Ga", 0.667, 0.1665, 0.5332], ["Ga", 0.8347, 0.5009, 0.5332], ["Ga", 0.0007, 0.8346, 0.5341], ["Ga", 0.999, 0.3338, 0.5339], ["N", 0.0, 0.5, 0.5198], ["N", 0.1667, 0.8333, 0.5198], ["N", 0.0, 0.0, 0.5198], ["N", 0.1667, 0.3333, 0.5198], ["N", 0.3333, 0.6667, 0.5198], ["N", 0.3333, 0.1667, 0.5198], ["N", 0.5, 0.5, 0.5198], ["N", 0.6667, 0.8333, 0.5198], ["N", 0.5, 0.0, 0.5198], ["N", 0.6667, 0.3333, 0.5198], ["N", 0.8333, 0.6667, 0.5198], ["N", 0.8333, 0.1667, 0.5198], ["Ga", 0.0, 0.5, 0.4788], ["Ga", 0.1667, 0.8333, 0.4788], ["Ga", 0.0, 0.0, 0.4788], ["Ga", 0.1667, 0.3333, 0.4788], ["Ga", 0.3333, 0.6667, 0.4788], ["Ga", 0.3333, 0.1667, 0.4788], ["Ga", 0.5, 0.5, 0.4788], ["Ga", 0.6667, 0.8333, 0.4788], ["Ga", 0.5, 0.0, 0.4788], ["Ga", 0.6667, 0.3333, 0.4788], ["Ga", 0.8333, 0.6667, 0.4788], ["Ga", 0.8333, 0.1667, 0.4788], ["N", 0.1667, 0.6667, 0.4654], ["N", 0.3333, 1.0, 0.4654], ["N", 0.1667, 0.1667, 0.4654], ["N", 0.3333, 0.5, 0.4654], ["N", 0.5, 0.8333, 0.4654], ["N", 0.5, 0.3333, 0.4654], ["N", 0.6667, 0.6667, 0.4654], ["N", 0.8333, 1.0, 0.4654], ["N", 0.6667, 0.1667, 0.4654], ["N", 0.8333, 0.5, 0.4654], ["N", 0.0, 0.8333, 0.4654], ["N", 1.0, 0.3333, 0.4654], ["Ga", 0.1667, 0.6667, 0.4244], ["Ga", 0.3333, 1.0, 0.4244], ["Ga", 0.1667, 0.1667, 0.4244], ["Ga", 0.3333, 0.5, 0.4244], ["Ga", 0.5, 0.8333, 0.4244], ["Ga", 0.5, 0.3333, 0.4244], ["Ga", 0.6667, 0.6667, 0.4244], ["Ga", 0.8333, 1.0, 0.4244], ["Ga", 0.6667, 0.1667, 0.4244], ["Ga", 0.8333, 0.5, 0.4244], ["Ga", 0.0, 0.8333, 0.4244], ["Ga", 1.0, 0.3333, 0.4244], ["N", 0.0, 0.5, 0.411], ["N", 0.1667, 0.8333, 0.411], ["N", 0.0, 0.0, 0.411], ["N", 0.1667, 0.3333, 0.411], ["N", 0.3333, 0.6667, 0.411], ["N", 0.3333, 0.1667, 0.411], ["N", 0.5, 0.5, 0.411], ["N", 0.6667, 0.8333, 0.411], ["N", 0.5, 0.0, 0.411], ["N", 0.6667, 0.3333, 0.411], ["N", 0.8333, 0.6667, 0.411], ["N", 0.8333, 0.1667, 0.411], ["Ga", 0.0, 0.5, 0.37], ["Ga", 0.1667, 0.8333, 0.37], ["Ga", 0.0, 0.0, 0.37], ["Ga", 0.1667, 0.3333, 0.37], ["Ga", 0.3333, 0.6667, 0.37], ["Ga", 0.3333, 0.1667, 0.37], ["Ga", 0.5, 0.5, 0.37], ["Ga", 0.6667, 0.8333, 0.37], ["Ga", 0.5, 0.0, 0.37], ["Ga", 0.6667, 0.3333, 0.37], ["Ga", 0.8333, 0.6667, 0.37], ["Ga", 0.8333, 0.1667, 0.37], ["N", 0.1667, 0.6667, 0.3566], ["N", 0.3333, 1.0, 0.3566], ["N", 0.1667, 0.1667, 0.3566], ["N", 0.3333, 0.5, 0.3566], ["N", 0.5, 0.8333, 0.3566], ["N", 0.5, 0.3333, 0.3566], ["N", 0.6667, 0.6667, 0.3566], ["N", 0.8333, 1.0, 0.3566], ["N", 0.6667, 0.1667, 0.3566], ["N", 0.8333, 0.5, 0.3566], ["N", 0.0, 0.8333, 0.3566], ["N", 1.0, 0.3333, 0.3566], ["H", 0.3333, 1.0, 0.3353], ["H", 0.1667, 0.1667, 0.3353], ["H", 0.3333, 0.5, 0.3353], ["H", 0.5, 0.8333, 0.3353], ["H", 0.6667, 0.6667, 0.3353], ["H", 0.6667, 0.1667, 0.3353], ["H", 0.8333, 0.5, 0.3353], ["H", 0.0, 0.8333, 0.3353], ["H", 1.0, 0.3333, 0.3353], ["Ga", 0.9991, 0.4972, 0.9993], ["Ga", 0.1731, 0.8308, 0.0015], ["Ga", 0.0024, 0.9941, 0.001], ["Ga", 0.167, 0.3321, 0.0007], ["Ga", 0.3378, 0.6636, 0.0016], ["Ga", 0.3376, 0.1658, 0.0027], ["Ga", 0.5024, 0.4954, 0.0006], ["Ga", 0.6698, 0.8299, 0.9993], ["Ga", 0.5074, 0.9976, 0.9983], ["Ga", 0.6706, 0.3359, 0.9993], ["Ga", 0.8371, 0.664, 0.0026], ["Ga", 0.8368, 0.164, 0.9994], ["N", 0.168, 0.6611, 0.0131], ["N", 0.3413, 0.9991, 0.0139], ["N", 0.1676, 0.1652, 0.0133], ["N", 0.3359, 0.4965, 0.0138], ["N", 0.5045, 0.8312, 0.0136], ["N", 0.504, 0.3318, 0.0143], ["N", 0.6671, 0.6632, 0.0135], ["N", 0.8365, 0.998, 0.0132], ["N", 0.6702, 0.1671, 0.0118], ["N", 0.8355, 0.4965, 0.0143], ["N", 0.006, 0.8304, 0.0149], ["N", 1.0, 0.3314, 0.0133], ["Ga", 0.1663, 0.6654, 0.0544], ["Ga", 0.335, 0.9997, 0.0546], ["Ga", 0.1664, 0.1665, 0.0546], ["Ga", 0.3338, 0.4995, 0.0546], ["Ga", 0.5011, 0.8337, 0.0543], ["Ga", 0.5013, 0.3337, 0.0548], ["Ga", 0.6663, 0.6666, 0.0544], ["Ga", 0.8336, 0.9998, 0.0542], ["Ga", 0.6669, 0.1667, 0.0536], ["Ga", 0.8336, 0.499, 0.0547], ["Ga", 0.001, 0.8332, 0.0552], ["Ga", 0.9996, 0.3331, 0.0542], ["N", 0.0, 0.5, 0.0678], ["N", 0.1667, 0.8333, 0.0678], ["N", 0.0, 0.0, 0.0678], ["N", 0.1667, 0.3333, 0.0678], ["N", 0.3333, 0.6667, 0.0678], ["N", 0.3333, 0.1667, 0.0678], ["N", 0.5, 0.5, 0.0678], ["N", 0.6667, 0.8333, 0.0678], ["N", 0.5, 0.0, 0.0678], ["N", 0.6667, 0.3333, 0.0678], ["N", 0.8333, 0.6667, 0.0678], ["N", 0.8333, 0.1667, 0.0678], ["Ga", 0.0, 0.5, 0.1088], ["Ga", 0.1667, 0.8333, 0.1088], ["Ga", 0.0, 0.0, 0.1088], ["Ga", 0.1667, 0.3333, 0.1088], ["Ga", 0.3333, 0.6667, 0.1088], ["Ga", 0.3333, 0.1667, 0.1088], ["Ga", 0.5, 0.5, 0.1088], ["Ga", 0.6667, 0.8333, 0.1088], ["Ga", 0.5, 0.0, 0.1088], ["Ga", 0.6667, 0.3333, 0.1088], ["Ga", 0.8333, 0.6667, 0.1088], ["Ga", 0.8333, 0.1667, 0.1088], ["N", 0.1667, 0.6667, 0.1222], ["N", 0.3333, 1.0, 0.1222], ["N", 0.1667, 0.1667, 0.1222], ["N", 0.3333, 0.5, 0.1222], ["N", 0.5, 0.8333, 0.1222], ["N", 0.5, 0.3333, 0.1222], ["N", 0.6667, 0.6667, 0.1222], ["N", 0.8333, 1.0, 0.1222], ["N", 0.6667, 0.1667, 0.1222], ["N", 0.8333, 0.5, 0.1222], ["N", 0.0, 0.8333, 0.1222], ["N", 1.0, 0.3333, 0.1222], ["Ga", 0.1667, 0.6667, 0.1632], ["Ga", 0.3333, 1.0, 0.1632], ["Ga", 0.1667, 0.1667, 0.1632], ["Ga", 0.3333, 0.5, 0.1632], ["Ga", 0.5, 0.8333, 0.1632], ["Ga", 0.5, 0.3333, 0.1632], ["Ga", 0.6667, 0.6667, 0.1632], ["Ga", 0.8333, 1.0, 0.1632], ["Ga", 0.6667, 0.1667, 0.1632], ["Ga", 0.8333, 0.5, 0.1632], ["Ga", 0.0, 0.8333, 0.1632], ["Ga", 1.0, 0.3333, 0.1632], ["N", 0.0, 0.5, 0.1766], ["N", 0.1667, 0.8333, 0.1766], ["N", 0.0, 0.0, 0.1766], ["N", 0.1667, 0.3333, 0.1766], ["N", 0.3333, 0.6667, 0.1766], ["N", 0.3333, 0.1667, 0.1766], ["N", 0.5, 0.5, 0.1766], ["N", 0.6667, 0.8333, 0.1766], ["N", 0.5, 0.0, 0.1766], ["N", 0.6667, 0.3333, 0.1766], ["N", 0.8333, 0.6667, 0.1766], ["N", 0.8333, 0.1667, 0.1766], ["Ga", 0.0, 0.5, 0.2176], ["Ga", 0.1667, 0.8333, 0.2176], ["Ga", 0.0, 0.0, 0.2176], ["Ga", 0.1667, 0.3333, 0.2176], ["Ga", 0.3333, 0.6667, 0.2176], ["Ga", 0.3333, 0.1667, 0.2176], ["Ga", 0.5, 0.5, 0.2176], ["Ga", 0.6667, 0.8333, 0.2176], ["Ga", 0.5, 0.0, 0.2176], ["Ga", 0.6667, 0.3333, 0.2176], ["Ga", 0.8333, 0.6667, 0.2176], ["Ga", 0.8333, 0.1667, 0.2176], ["N", 0.1667, 0.6667, 0.231], ["N", 0.3333, 1.0, 0.231], ["N", 0.1667, 0.1667, 0.231], ["N", 0.3333, 0.5, 0.231], ["N", 0.5, 0.8333, 0.231], ["N", 0.5, 0.3333, 0.231], ["N", 0.6667, 0.6667, 0.231], ["N", 0.8333, 1.0, 0.231], ["N", 0.6667, 0.1667, 0.231], ["N", 0.8333, 0.5, 0.231], ["N", 0.0, 0.8333, 0.231], ["N", 1.0, 0.3333, 0.231], ["H", 0.3333, 1.0, 0.2523], ["H", 0.1667, 0.1667, 0.2523], ["H", 0.3333, 0.5, 0.2523], ["H", 0.5, 0.8333, 0.2523], ["H", 0.6667, 0.6667, 0.2523], ["H", 0.6667, 0.1667, 0.2523], ["H", 0.8333, 0.5, 0.2523], ["H", 0.0, 0.8333, 0.2523], ["H", 1.0, 0.3333, 0.2523], ["O", 0.9962, 0.4711, 0.8265], ["Ga", 0.3225, 0.1737, 0.8866], ["Ga", 0.0034, 0.8419, 0.6802], ["O", 0.4778, 0.2484, 0.9098], ["O", 0.5403, 0.6848, 0.6681], ["O", 0.1609, 0.363, 0.9623], ["O", 0.0715, 0.7348, 0.8739], ["O", 0.6868, 0.0447, 0.905], ["O", 0.816, 0.9767, 0.7562], ["O", 0.6156, 0.2309, 0.7591], ["O", 0.3483, 0.6626, 0.9622], ["O", 0.0108, 0.5356, 0.6278], ["Ga", 0.9234, 0.9028, 0.7411], ["O", 0.0476, 0.2301, 0.6786], ["Ga", 0.8385, 0.5099, 0.6481], ["O", 0.8538, 0.9492, 0.9192], ["O", 0.5009, 0.1639, 0.6613], ["Ga", 0.9786, 0.5712, 0.7994], ["O", 0.3388, 0.1623, 0.9637], ["Ga", 0.9334, 0.2844, 0.8249], ["Ga", 0.2566, 0.3006, 0.8329], ["O", 0.8157, 0.6542, 0.6252], ["O", 0.5821, 0.7115, 0.7805], ["Ga", 0.202, 0.3925, 0.6969], ["O", 0.5854, 0.5553, 0.8205], ["Ga", 0.1896, 0.9975, 0.9496], ["O", 0.8451, 0.6625, 0.9647], ["Ga", 0.2372, 0.1674, 0.7823], ["Ga", 0.3386, 0.5059, 0.6439], ["Ga", 0.4476, 0.0562, 0.7568], ["O", 0.7056, 0.3436, 0.6234], ["Ga", 0.4283, 0.3407, 0.7342], ["Ga", 0.5906, 0.4271, 0.844], ["O", 0.0464, 0.4182, 0.7137], ["O", 0.0372, 0.2112, 0.812], ["Ga", 0.2197, 0.8691, 0.8942], ["La", 0.2797, 0.9372, 0.8261], ["O", 0.804, 0.1377, 0.6276], ["O", 0.8253, 0.8465, 0.6698], ["O", 0.8482, 0.2288, 0.8596], ["O", 0.6676, 0.5028, 0.6654], ["Ga", 0.5049, 0.3311, 0.6705], ["O", 0.2847, 0.1331, 0.6256], ["O", 0.9224, 0.7568, 0.7629], ["O", 0.6492, 0.9871, 0.668], ["O", 0.5938, 0.8491, 0.7191], ["O", 0.1832, 0.9917, 0.9127], ["O", 0.4089, 0.3289, 0.8587], ["Ga", 0.9918, 0.3324, 0.9444], ["O", 0.2312, 0.5281, 0.6706], ["O", 0.3357, 0.8134, 0.6704], ["O", 0.5714, 0.4737, 0.7578], ["Ga", 0.8292, 0.5168, 0.9403], ["O", 0.795, 0.5041, 0.7878], ["O", 0.9998, 0.0417, 0.6293], ["Ga", 0.886, 0.7078, 0.8783], ["Ga", 0.6046, 0.0081, 0.7042], ["O", 0.5511, 0.9618, 0.7737], ["O", 0.3486, 0.6751, 0.6259], ["Ga", 0.4902, 0.5229, 0.787], ["O", 0.6668, 0.8316, 0.6248], ["O", 0.16, 0.1795, 0.8835], ["O", 0.7529, 0.1826, 0.7134], ["Ga", 0.1674, 0.1982, 0.6459], ["O", 0.1451, 0.7575, 0.7249], ["Ga", 0.8532, 0.8145, 0.9426], ["O", 0.4973, 0.9927, 0.6258], ["Ga", 0.6437, 0.0155, 0.8087], ["O", 0.3545, 0.4788, 0.9105], ["O", 0.5415, 0.3174, 0.7089], ["O", 0.4664, 0.4599, 0.962], ["O", 0.3319, 0.3313, 0.6678], ["O", 0.663, 0.3683, 0.9608], ["O", 0.2173, 0.8522, 0.9631], ["Ga", 0.6689, 0.1824, 0.6443], ["O", 0.9675, 0.4753, 0.9604], ["O", 0.0572, 0.0381, 0.7717], ["La", 0.9087, 0.0565, 0.8779], ["Ga", 0.6917, 0.3067, 0.7234], ["Ga", 0.3623, 0.826, 0.9459], ["Ga", 0.6702, 0.7628, 0.6966], ["Ga", 0.6603, 0.6465, 0.6433], ["O", 0.0327, 0.9435, 0.7117], ["O", 0.208, 0.9646, 0.6751], ["O", 0.7777, 0.9587, 0.8139], ["O", 0.3107, 0.4022, 0.7259], ["O", 0.0421, 0.3357, 0.9079], ["O", 0.5981, 0.2808, 0.827], ["Ga", 0.6907, 0.3119, 0.7938], ["Ga", 0.8171, 0.9844, 0.6443], ["O", 0.1845, 0.397, 0.8528], ["O", 0.4944, 0.5213, 0.6241], ["O", 0.5284, 0.9705, 0.96], ["O", 0.3548, 0.1762, 0.7546], ["O", 0.0566, 0.7586, 0.8079], ["Ga", 0.4948, 0.828, 0.6479], ["Ga", 0.2761, 0.8831, 0.7], ["O", 0.2852, 0.9337, 0.7759], ["O", 0.8824, 0.8471, 0.8581], ["O", 0.3146, 0.7945, 0.91], ["O", 0.5207, 0.9893, 0.8358], ["Ga", 0.726, 0.9954, 0.9389], ["Ga", 0.3337, 0.5001, 0.9465], ["Ga", 0.3332, 0.0086, 0.6438], ["O", 0.7814, 0.2067, 0.7997], ["O", 0.2019, 0.8354, 0.6258], ["Ga", 0.9226, 0.068, 0.7885], ["O", 0.0191, 0.9621, 0.9633], ["O", 0.7035, 0.8393, 0.9612], ["O", 0.1936, 0.3495, 0.624], ["Ga", 0.9183, 0.2861, 0.6885], ["O", 0.7762, 0.5499, 0.8562], ["O", 0.809, 0.3368, 0.669], ["Ga", 0.164, 0.6753, 0.6493], ["Ga", 0.1129, 0.7911, 0.7649], ["La", 0.8063, 0.7459, 0.8146], ["O", 0.7503, 0.7211, 0.7252], ["La", 0.9906, 0.4791, 0.8768], ["Ga", 0.7627, 0.5884, 0.7486], ["O", 0.3427, 0.0265, 0.8712], ["O", 0.8283, 0.4171, 0.9097], ["O", 0.9977, 0.672, 0.6708], ["O", 0.8503, 0.1635, 0.9599], ["O", 0.4433, 0.9989, 0.7192], ["Ga", 0.2087, 0.365, 0.8895], ["Ga", 0.6212, 0.8554, 0.7576], ["Ga", 0.0313, 0.5604, 0.7285], ["La", 0.6109, 0.1505, 0.8768], ["O", 0.0774, 0.6019, 0.7665], ["Ga", 0.4896, 0.3149, 0.9448], ["O", 0.3205, 0.3641, 0.7949], ["O", 0.834, 0.4907, 0.7286], ["O", 0.2374, 0.1237, 0.8199], ["O", 0.8492, 0.6837, 0.9156]]}, "structure_after_r2scan": {"lattice_angstrom": [[9.567, 5.524, 0.0], [-9.567, 5.524, 0.0], [0.0, 0.0, 47.751]], "sites_fractional": [["Ga", 0.9993, 0.504, 0.5894], ["Ga", 0.1682, 0.8326, 0.5881], ["Ga", 0.0023, 0.006, 0.5894], ["Ga", 0.1666, 0.337, 0.5861], ["Ga", 0.3342, 0.6693, 0.5869], ["Ga", 0.3293, 0.1652, 0.5868], ["Ga", 0.4975, 0.5021, 0.5862], ["Ga", 0.6661, 0.8341, 0.5859], ["Ga", 0.4989, 0.9993, 0.5865], ["Ga", 0.6694, 0.3371, 0.5862], ["Ga", 0.8325, 0.6675, 0.5873], ["Ga", 0.8301, 0.1664, 0.5888], ["N", 0.1664, 0.6661, 0.574], ["N", 0.333, 0.0006, 0.5737], ["N", 0.1646, 0.1684, 0.5736], ["N", 0.3322, 0.5032, 0.573], ["N", 0.5002, 0.8343, 0.5734], ["N", 0.4981, 0.3336, 0.5746], ["N", 0.6665, 0.668, 0.5734], ["N", 0.8353, 0.0022, 0.5747], ["N", 0.6657, 0.1664, 0.5738], ["N", 0.8362, 0.5042, 0.5734], ["N", 0.0018, 0.8381, 0.5758], ["N", 0.9963, 0.3347, 0.5755], ["Ga", 0.1662, 0.6662, 0.5335], ["Ga", 0.3332, 0.9999, 0.5332], ["Ga", 0.1659, 0.1664, 0.5331], ["Ga", 0.3332, 0.5007, 0.5327], ["Ga", 0.4998, 0.8333, 0.5328], ["Ga", 0.4996, 0.3331, 0.5334], ["Ga", 0.667, 0.6668, 0.5329], ["Ga", 0.8344, 0.0009, 0.5336], ["Ga", 0.6668, 0.1664, 0.5333], ["Ga", 0.8346, 0.501, 0.5332], ["Ga", 0.0005, 0.8345, 0.5341], ["Ga", 0.9989, 0.3338, 0.534], ["N", 0.0, 0.5, 0.5198], ["N", 0.1667, 0.8333, 0.5198], ["N", 0.0, 0.0, 0.5198], ["N", 0.1667, 0.3333, 0.5198], ["N", 0.3333, 0.6667, 0.5198], ["N", 0.3333, 0.1667, 0.5198], ["N", 0.5, 0.5, 0.5198], ["N", 0.6667, 0.8333, 0.5198], ["N", 0.5, 0.0, 0.5198], ["N", 0.6667, 0.3333, 0.5198], ["N", 0.8333, 0.6667, 0.5198], ["N", 0.8333, 0.1667, 0.5198], ["Ga", 0.0, 0.5, 0.4788], ["Ga", 0.1667, 0.8333, 0.4788], ["Ga", 0.0, 0.0, 0.4788], ["Ga", 0.1667, 0.3333, 0.4788], ["Ga", 0.3333, 0.6667, 0.4788], ["Ga", 0.3333, 0.1667, 0.4788], ["Ga", 0.5, 0.5, 0.4788], ["Ga", 0.6667, 0.8333, 0.4788], ["Ga", 0.5, 0.0, 0.4788], ["Ga", 0.6667, 0.3333, 0.4788], ["Ga", 0.8333, 0.6667, 0.4788], ["Ga", 0.8333, 0.1667, 0.4788], ["N", 0.1667, 0.6667, 0.4654], ["N", 0.3333, 1.0, 0.4654], ["N", 0.1667, 0.1667, 0.4654], ["N", 0.3333, 0.5, 0.4654], ["N", 0.5, 0.8333, 0.4654], ["N", 0.5, 0.3333, 0.4654], ["N", 0.6667, 0.6667, 0.4654], ["N", 0.8333, 1.0, 0.4654], ["N", 0.6667, 0.1667, 0.4654], ["N", 0.8333, 0.5, 0.4654], ["N", 0.0, 0.8333, 0.4654], ["N", 1.0, 0.3333, 0.4654], ["Ga", 0.1667, 0.6667, 0.4244], ["Ga", 0.3333, 1.0, 0.4244], ["Ga", 0.1667, 0.1667, 0.4244], ["Ga", 0.3333, 0.5, 0.4244], ["Ga", 0.5, 0.8333, 0.4244], ["Ga", 0.5, 0.3333, 0.4244], ["Ga", 0.6667, 0.6667, 0.4244], ["Ga", 0.8333, 1.0, 0.4244], ["Ga", 0.6667, 0.1667, 0.4244], ["Ga", 0.8333, 0.5, 0.4244], ["Ga", 0.0, 0.8333, 0.4244], ["Ga", 1.0, 0.3333, 0.4244], ["N", 0.0, 0.5, 0.411], ["N", 0.1667, 0.8333, 0.411], ["N", 0.0, 0.0, 0.411], ["N", 0.1667, 0.3333, 0.411], ["N", 0.3333, 0.6667, 0.411], ["N", 0.3333, 0.1667, 0.411], ["N", 0.5, 0.5, 0.411], ["N", 0.6667, 0.8333, 0.411], ["N", 0.5, 0.0, 0.411], ["N", 0.6667, 0.3333, 0.411], ["N", 0.8333, 0.6667, 0.411], ["N", 0.8333, 0.1667, 0.411], ["Ga", 0.0, 0.5, 0.37], ["Ga", 0.1667, 0.8333, 0.37], ["Ga", 0.0, 0.0, 0.37], ["Ga", 0.1667, 0.3333, 0.37], ["Ga", 0.3333, 0.6667, 0.37], ["Ga", 0.3333, 0.1667, 0.37], ["Ga", 0.5, 0.5, 0.37], ["Ga", 0.6667, 0.8333, 0.37], ["Ga", 0.5, 0.0, 0.37], ["Ga", 0.6667, 0.3333, 0.37], ["Ga", 0.8333, 0.6667, 0.37], ["Ga", 0.8333, 0.1667, 0.37], ["N", 0.1667, 0.6667, 0.3566], ["N", 0.3333, 1.0, 0.3566], ["N", 0.1667, 0.1667, 0.3566], ["N", 0.3333, 0.5, 0.3566], ["N", 0.5, 0.8333, 0.3566], ["N", 0.5, 0.3333, 0.3566], ["N", 0.6667, 0.6667, 0.3566], ["N", 0.8333, 1.0, 0.3566], ["N", 0.6667, 0.1667, 0.3566], ["N", 0.8333, 0.5, 0.3566], ["N", 0.0, 0.8333, 0.3566], ["N", 1.0, 0.3333, 0.3566], ["H", 0.3333, 1.0, 0.3353], ["H", 0.1667, 0.1667, 0.3353], ["H", 0.3333, 0.5, 0.3353], ["H", 0.5, 0.8333, 0.3353], ["H", 0.6667, 0.6667, 0.3353], ["H", 0.6667, 0.1667, 0.3353], ["H", 0.8333, 0.5, 0.3353], ["H", 0.0, 0.8333, 0.3353], ["H", 1.0, 0.3333, 0.3353], ["Ga", 0.996, 0.4981, 0.999], ["Ga", 0.1703, 0.8312, 0.0014], ["Ga", 0.9996, 0.9949, 0.001], ["Ga", 0.1643, 0.3334, 0.0003], ["Ga", 0.335, 0.6651, 0.0013], ["Ga", 0.3349, 0.1661, 0.0026], ["Ga", 0.499, 0.4962, 0.0001], ["Ga", 0.667, 0.8306, 0.9993], ["Ga", 0.5045, 0.9982, 0.9982], ["Ga", 0.6679, 0.3368, 0.9991], ["Ga", 0.8344, 0.6649, 0.0024], ["Ga", 0.8341, 0.165, 0.9992], ["N", 0.1653, 0.6618, 0.0131], ["N", 0.3388, 0.9996, 0.0139], ["N", 0.1655, 0.1665, 0.0132], ["N", 0.3333, 0.4977, 0.0137], ["N", 0.5021, 0.8321, 0.0136], ["N", 0.5014, 0.3328, 0.0141], ["N", 0.6643, 0.6637, 0.0134], ["N", 0.8342, 0.999, 0.0132], ["N", 0.6677, 0.1679, 0.0118], ["N", 0.8329, 0.4973, 0.0142], ["N", 0.0038, 0.8311, 0.0149], ["N", 0.9977, 0.3324, 0.0132], ["Ga", 0.1659, 0.6655, 0.0543], ["Ga", 0.3348, 0.9998, 0.0545], ["Ga", 0.1661, 0.1669, 0.0544], ["Ga", 0.3335, 0.4997, 0.0545], ["Ga", 0.5008, 0.8338, 0.0542], ["Ga", 0.501, 0.3339, 0.0546], ["Ga", 0.6658, 0.6665, 0.0543], ["Ga", 0.8333, 0.0, 0.0541], ["Ga", 0.6665, 0.1669, 0.0534], ["Ga", 0.8333, 0.4992, 0.0546], ["Ga", 0.0007, 0.8332, 0.055], ["Ga", 0.9993, 0.3333, 0.0541], ["N", 0.0, 0.5, 0.0678], ["N", 0.1667, 0.8333, 0.0678], ["N", 0.0, 0.0, 0.0678], ["N", 0.1667, 0.3333, 0.0678], ["N", 0.3333, 0.6667, 0.0678], ["N", 0.3333, 0.1667, 0.0678], ["N", 0.5, 0.5, 0.0678], ["N", 0.6667, 0.8333, 0.0678], ["N", 0.5, 0.0, 0.0678], ["N", 0.6667, 0.3333, 0.0678], ["N", 0.8333, 0.6667, 0.0678], ["N", 0.8333, 0.1667, 0.0678], ["Ga", 0.0, 0.5, 0.1088], ["Ga", 0.1667, 0.8333, 0.1088], ["Ga", 0.0, 0.0, 0.1088], ["Ga", 0.1667, 0.3333, 0.1088], ["Ga", 0.3333, 0.6667, 0.1088], ["Ga", 0.3333, 0.1667, 0.1088], ["Ga", 0.5, 0.5, 0.1088], ["Ga", 0.6667, 0.8333, 0.1088], ["Ga", 0.5, 0.0, 0.1088], ["Ga", 0.6667, 0.3333, 0.1088], ["Ga", 0.8333, 0.6667, 0.1088], ["Ga", 0.8333, 0.1667, 0.1088], ["N", 0.1667, 0.6667, 0.1222], ["N", 0.3333, 1.0, 0.1222], ["N", 0.1667, 0.1667, 0.1222], ["N", 0.3333, 0.5, 0.1222], ["N", 0.5, 0.8333, 0.1222], ["N", 0.5, 0.3333, 0.1222], ["N", 0.6667, 0.6667, 0.1222], ["N", 0.8333, 1.0, 0.1222], ["N", 0.6667, 0.1667, 0.1222], ["N", 0.8333, 0.5, 0.1222], ["N", 0.0, 0.8333, 0.1222], ["N", 1.0, 0.3333, 0.1222], ["Ga", 0.1667, 0.6667, 0.1632], ["Ga", 0.3333, 1.0, 0.1632], ["Ga", 0.1667, 0.1667, 0.1632], ["Ga", 0.3333, 0.5, 0.1632], ["Ga", 0.5, 0.8333, 0.1632], ["Ga", 0.5, 0.3333, 0.1632], ["Ga", 0.6667, 0.6667, 0.1632], ["Ga", 0.8333, 1.0, 0.1632], ["Ga", 0.6667, 0.1667, 0.1632], ["Ga", 0.8333, 0.5, 0.1632], ["Ga", 0.0, 0.8333, 0.1632], ["Ga", 1.0, 0.3333, 0.1632], ["N", 0.0, 0.5, 0.1766], ["N", 0.1667, 0.8333, 0.1766], ["N", 0.0, 0.0, 0.1766], ["N", 0.1667, 0.3333, 0.1766], ["N", 0.3333, 0.6667, 0.1766], ["N", 0.3333, 0.1667, 0.1766], ["N", 0.5, 0.5, 0.1766], ["N", 0.6667, 0.8333, 0.1766], ["N", 0.5, 0.0, 0.1766], ["N", 0.6667, 0.3333, 0.1766], ["N", 0.8333, 0.6667, 0.1766], ["N", 0.8333, 0.1667, 0.1766], ["Ga", 0.0, 0.5, 0.2176], ["Ga", 0.1667, 0.8333, 0.2176], ["Ga", 0.0, 0.0, 0.2176], ["Ga", 0.1667, 0.3333, 0.2176], ["Ga", 0.3333, 0.6667, 0.2176], ["Ga", 0.3333, 0.1667, 0.2176], ["Ga", 0.5, 0.5, 0.2176], ["Ga", 0.6667, 0.8333, 0.2176], ["Ga", 0.5, 0.0, 0.2176], ["Ga", 0.6667, 0.3333, 0.2176], ["Ga", 0.8333, 0.6667, 0.2176], ["Ga", 0.8333, 0.1667, 0.2176], ["N", 0.1667, 0.6667, 0.231], ["N", 0.3333, 1.0, 0.231], ["N", 0.1667, 0.1667, 0.231], ["N", 0.3333, 0.5, 0.231], ["N", 0.5, 0.8333, 0.231], ["N", 0.5, 0.3333, 0.231], ["N", 0.6667, 0.6667, 0.231], ["N", 0.8333, 1.0, 0.231], ["N", 0.6667, 0.1667, 0.231], ["N", 0.8333, 0.5, 0.231], ["N", 0.0, 0.8333, 0.231], ["N", 1.0, 0.3333, 0.231], ["H", 0.3333, 1.0, 0.2523], ["H", 0.1667, 0.1667, 0.2523], ["H", 0.3333, 0.5, 0.2523], ["H", 0.5, 0.8333, 0.2523], ["H", 0.6667, 0.6667, 0.2523], ["H", 0.6667, 0.1667, 0.2523], ["H", 0.8333, 0.5, 0.2523], ["H", 0.0, 0.8333, 0.2523], ["H", 1.0, 0.3333, 0.2523], ["O", 0.9786, 0.4745, 0.8265], ["Ga", 0.3125, 0.1799, 0.8872], ["Ga", 0.9933, 0.8382, 0.6801], ["O", 0.4701, 0.2556, 0.9095], ["O", 0.5306, 0.6839, 0.6681], ["O", 0.1551, 0.365, 0.9619], ["O", 0.0641, 0.7424, 0.8737], ["O", 0.6784, 0.0491, 0.9051], ["O", 0.8013, 0.9798, 0.7547], ["O", 0.5944, 0.2344, 0.761], ["O", 0.3416, 0.665, 0.962], ["O", 0.0051, 0.5334, 0.6278], ["Ga", 0.9105, 0.9052, 0.7406], ["O", 0.0247, 0.2288, 0.6821], ["Ga", 0.8336, 0.5093, 0.6484], ["O", 0.8485, 0.9577, 0.9198], ["O", 0.4957, 0.1596, 0.6617], ["Ga", 0.9594, 0.5767, 0.8001], ["O", 0.3343, 0.1631, 0.9636], ["Ga", 0.9193, 0.2884, 0.824], ["Ga", 0.2526, 0.3098, 0.8326], ["O", 0.8106, 0.6524, 0.6253], ["O", 0.5745, 0.7171, 0.7803], ["Ga", 0.1765, 0.3938, 0.6981], ["O", 0.5705, 0.5603, 0.8209], ["Ga", 0.1835, 0.9987, 0.9498], ["O", 0.8379, 0.6653, 0.9646], ["Ga", 0.2194, 0.1743, 0.782], ["Ga", 0.3352, 0.5022, 0.6451], ["Ga", 0.4293, 0.0591, 0.7566], ["O", 0.6997, 0.3413, 0.6235], ["Ga", 0.4116, 0.3429, 0.7335], ["Ga", 0.5817, 0.4393, 0.8455], ["O", 0.0307, 0.4256, 0.7147], ["O", 0.0236, 0.2256, 0.8074], ["Ga", 0.2127, 0.8744, 0.8942], ["La", 0.2638, 0.9414, 0.8263], ["O", 0.7999, 0.1365, 0.6275], ["O", 0.8152, 0.8431, 0.6696], ["O", 0.8365, 0.2323, 0.8589], ["O", 0.6618, 0.502, 0.6655], ["Ga", 0.5015, 0.3282, 0.6705], ["O", 0.2856, 0.1263, 0.6245], ["O", 0.9076, 0.7606, 0.7631], ["O", 0.6438, 0.9905, 0.6687], ["O", 0.5774, 0.8491, 0.7188], ["O", 0.175, 0.9943, 0.913], ["O", 0.3973, 0.3369, 0.8593], ["Ga", 0.9857, 0.3358, 0.9443], ["O", 0.2203, 0.5272, 0.6701], ["O", 0.3317, 0.8188, 0.6704], ["O", 0.5545, 0.4772, 0.7571], ["Ga", 0.8215, 0.5221, 0.9401], ["O", 0.7756, 0.5088, 0.7884], ["O", 0.0, 0.0423, 0.6295], ["Ga", 0.8807, 0.7216, 0.8782], ["Ga", 0.5895, 0.0098, 0.7044], ["O", 0.5359, 0.9642, 0.7731], ["O", 0.3439, 0.6735, 0.6263], ["Ga", 0.4796, 0.5286, 0.7869], ["O", 0.6649, 0.8346, 0.6252], ["O", 0.1515, 0.1874, 0.8868], ["O", 0.734, 0.1839, 0.7154], ["Ga", 0.1779, 0.1932, 0.6438], ["O", 0.1338, 0.761, 0.7254], ["Ga", 0.8468, 0.8196, 0.9423], ["O", 0.4941, 0.9899, 0.6256], ["Ga", 0.6291, 0.02, 0.8078], ["O", 0.346, 0.496, 0.9095], ["O", 0.5273, 0.3168, 0.7093], ["O", 0.4584, 0.461, 0.9615], ["O", 0.3292, 0.327, 0.6666], ["O", 0.6567, 0.3707, 0.9609], ["O", 0.2116, 0.8532, 0.963], ["Ga", 0.6657, 0.1819, 0.6447], ["O", 0.9605, 0.4777, 0.9603], ["O", 0.0421, 0.0411, 0.771], ["La", 0.9014, 0.0677, 0.8789], ["Ga", 0.6747, 0.3086, 0.7258], ["Ga", 0.356, 0.8279, 0.9455], ["Ga", 0.658, 0.7656, 0.6968], ["Ga", 0.6578, 0.6483, 0.644], ["O", 0.0207, 0.9389, 0.7116], ["O", 0.1968, 0.9628, 0.6742], ["O", 0.7649, 0.9661, 0.8126], ["O", 0.2938, 0.4039, 0.7251], ["O", 0.0338, 0.3462, 0.9076], ["O", 0.5912, 0.2916, 0.8298], ["Ga", 0.6729, 0.3172, 0.7954], ["Ga", 0.817, 0.9881, 0.6446], ["O", 0.1682, 0.3928, 0.8523], ["O", 0.4925, 0.5251, 0.6242], ["O", 0.5225, 0.9716, 0.96], ["O", 0.3354, 0.179, 0.7541], ["O", 0.04, 0.7644, 0.8084], ["Ga", 0.4921, 0.8291, 0.6478], ["Ga", 0.2633, 0.8827, 0.6999], ["O", 0.2699, 0.9375, 0.7763], ["O", 0.8775, 0.8616, 0.8584], ["O", 0.3112, 0.8023, 0.9095], ["O", 0.5063, 0.9948, 0.835], ["Ga", 0.717, 0.9982, 0.9389], ["Ga", 0.327, 0.5034, 0.946], ["Ga", 0.3293, 0.0002, 0.6442], ["O", 0.7627, 0.2121, 0.7999], ["O", 0.198, 0.8297, 0.6257], ["Ga", 0.9074, 0.0754, 0.7865], ["O", 0.0132, 0.9634, 0.9634], ["O", 0.6961, 0.8412, 0.9612], ["O", 0.1929, 0.346, 0.6241], ["Ga", 0.8981, 0.2836, 0.6914], ["O", 0.7681, 0.5655, 0.8561], ["O", 0.7986, 0.3359, 0.6693], ["Ga", 0.1618, 0.6688, 0.6492], ["Ga", 0.0978, 0.7955, 0.7654], ["La", 0.7919, 0.7555, 0.8152], ["O", 0.7375, 0.7236, 0.7251], ["La", 0.9763, 0.485, 0.8764], ["Ga", 0.7468, 0.592, 0.7492], ["O", 0.332, 0.0336, 0.8712], ["O", 0.8152, 0.4239, 0.9091], ["O", 0.9896, 0.6691, 0.671], ["O", 0.8438, 0.167, 0.9599], ["O", 0.4285, 0.0015, 0.7193], ["Ga", 0.2005, 0.3732, 0.8894], ["Ga", 0.6065, 0.8586, 0.7572], ["Ga", 0.0147, 0.5664, 0.7295], ["La", 0.5985, 0.1508, 0.8761], ["O", 0.0593, 0.6059, 0.7674], ["Ga", 0.4839, 0.3167, 0.9448], ["O", 0.3095, 0.371, 0.7947], ["O", 0.8176, 0.4928, 0.7295], ["O", 0.2217, 0.1306, 0.8197], ["O", 0.8434, 0.6922, 0.9154]]}, "definitions": "The barrier for holes is the channel's valence edge less the insulator's, and that for electrons is the insulator's conduction edge less the channel's. By our own rule, the glass's valence edge passes over one filled level for every 20 anions, which in oxides usually puts it 0.2 to 0.7 eV under the highest, and with nitrogen can put it further. Its conduction edge passes over up to as many empty levels that are spread over fewer than ten atoms.", "run_times": ["r²SCAN and HSE06 on the channel's crystal (4 atoms): 11 s on 16 vCPUs (Intel Xeon).", "melt, quench and vibrations of the glass with PET-MAD, 6 runs (120 atoms): 1,755 to 3,401 s each on 4 vCPUs (AMD EPYC, Intel Xeon).", "r²SCAN relaxation of the glass in the DFT code, 6 runs (120 atoms): 153 to 1,069 s each on 16 vCPUs (AMD EPYC, Intel Xeon).", "levels of the glass in the DFT code, once with HSE06 and twice with dielectric-dependent PBE0, 6 runs (120 atoms): 466 to 1,657 s each on 16 vCPUs (AMD EPYC, Intel Xeon).", "melt and quench of the insulator on the channel with PET-MAD, 10 runs (302 atoms): 784 to 2,167 s each on 16 vCPUs (AMD EPYC, Intel Xeon).", "r²SCAN relaxation of the stack in the DFT code, 10 runs (392 atoms): 313 to 996 s each on 16 vCPUs (AMD EPYC, Intel Xeon)."]}